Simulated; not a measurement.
{"formula": "Ag8TiS6", "space_group": "Pmn2_1", "property": "band gap", "method": {"name": "HSE06, without phonons or spin–orbit coupling, but for the values that name the coupling", "program": "dft", "known_error": "In our tests on nine compounds of Cu with an early transition metal, HSE06 was usually too wide, by 0.3 eV on average, and in two such oxides of Ag it was within 0.25."}, "notes": ["Coordinates of k are in the reciprocal axes of the conventional cell."], "structure": {"cell": {"a": 7.684, "b": 7.487, "c": 10.59}, "sites": [["Ag", "2a", 0, 0.1223, 0], ["Ag", "2a", 0, 0.1959, 0.4395], ["Ag", "4b", 0.1992, 0.0252, 0.2349], ["Ag", "4b", 0.2051, 0.609, 0.8327], ["Ag", "4b", 0.2215, 0.6528, 0.1163], ["Ti", "2a", 0, 0.7597, 0.4851], ["S", "2a", 0, 0.3025, 0.216], ["S", "2a", 0, 0.5227, 0.6218], ["S", "2a", 0, 0.7816, 0.9773], ["S", "2a", 0, 0.9973, 0.6211], ["S", "4b", 0.2461, 0.7438, 0.366]], "relaxed_in": "r²SCAN", "starting_structure": "a calculated one from the Alexandria database"}, "values": {"band_gap_eV": 1.7, "gap_type": "direct", "valence_top_at": "Γ", "conduction_bottom_at": "Γ", "least_direct_gap_eV": 1.7, "band_gap_with_spin_orbit_eV": 1.66}, "ground_state": {"method": "r²SCAN", "program": "dft", "energy_above_hull_meV_per_atom": 0, "band_gap_eV": 1.15, "magnetic_order": "none"}, "notes_on_the_results": {"notes": ["The valence bands are as high at a point near k = (0.33, 0, 0.33), to within 0.01 eV.", "The gap with spin–orbit coupling is HSE06's, less the 0.04 eV that the coupling takes from the gap in r²SCAN on this structure."]}, "run_times": {"this_property": ["HSE06 single point with band energies (30 atoms, 36 k-points, bands at 8 k-points): 2.8 min on 32 vCPUs (Intel Xeon).", "r²SCAN+SOC single point with band energies (30 atoms, 3×3×3 k-mesh, with a search for the band edges over many further k-points): 5.8 min on 16 vCPUs (Intel Xeon).", "Together these used 3.0 vCPU-hours.", "Of these, the runs added for a study of the band edges with spin–orbit coupling (methods run: r²SCAN+SOC) used 93 vCPU-minutes.", "A calculation may also rest on runs that weren't added for it."]}}